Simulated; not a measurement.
{"formula": "BiI3", "space_group": "P-31m", "property": "Seebeck coefficient against doping and temperature", "of": {"carriers": "electrons"}, "method": {"name": "Boltzmann equation at a constant relaxation time, on r²SCAN's bands with spin–orbit coupling and without rVV10", "program": "The DFT code and BoltzTraP2 26.3.1", "known_error": "In our only tests with gaps over 1 eV in r²SCAN, on three oxides and TiCoSb, whose gaps reach 2.2 eV, it fell short of all 14 measured coefficients, typically by a third."}, "notes": ["BoltzTraP2 interpolated the bands from 53 k-points that symmetry leaves distinct, and misses further points near the edges by about 1 meV.", "Each mass is that of one parabolic band with as many electrons and the same conductivity or Seebeck coefficient.", "The values without an axis are for grains of all orientations side by side.", "While one sign of carrier conducts, the coefficient depends on how the relaxation time changes with energy, and not on its length. The second set of values has scattering in proportion to the density of states, which in doped crystals missed measurements by more, nearly always falling short, and sometimes had the wrong sign.", "The highest power factor is sought among the dopings of 10¹⁷ to 10²¹ per cm³ that give the coefficient the carriers' own sign, and leave the Fermi level within 0.5 eV of the gap.", "Doping only moves the Fermi level in the static crystal's bands, which is crude at 10²¹ per cm³. Phonon drag and polarons are left out, and whether the crystal can be so doped or so heated isn't calculated.", "The remaining notes are on the crystal's structure and ground state.", "Without spin–orbit coupling, the gap in r²SCAN+rVV10 of a compound of Pb, Bi or Po can be far wider than the real one, as it is in PbTe and Bi₂Te₃.", "With spin–orbit coupling a gap in r²SCAN+rVV10 is usually too narrow, so it needn't be nearer the real one than the gap without."], "structure": {"cell": {"a": 7.532, "c": 7.001}, "sites": [["Bi", "2c", "1/3", "2/3", 0], ["I", "6k", 0.3336, 0, 0.2572]], "relaxed_in": "r²SCAN+rVV10", "starting_structure": "a calculated one from the Materials Project"}, "values": {"net_doping_per_cm3": [1e+18, 1e+19, 1e+20, 1e+21], "seebeck_coefficient_microvolt_per_K": {"300 K": [-368, -183, -60, -30], "600 K": [-470, -277, -119, -54], "900 K": [-541, -347, -174, -75]}, "seebeck_coefficient_with_scattering_by_density_of_states_microvolt_per_K": {"300 K": [-309, -129, -16, 32], "600 K": [-399, -207, -47, 40], "900 K": [-458, -263, -85, 31]}, "seebeck_coefficient_by_axis_microvolt_per_K": {"a": {"300 K": [-369, -184, -61, -32], "600 K": [-471, -278, -121, -53], "900 K": [-543, -349, -176, -72]}, "c": {"300 K": [-367, -181, -56, -20], "600 K": [-464, -271, -110, -58], "900 K": [-531, -337, -164, -86]}}, "conductivity_over_relaxation_time_1e18_per_ohm_m_s": {"300 K": [0.07, 0.67, 5.1, 22], "600 K": [0.058, 0.56, 4.5, 20], "900 K": [0.046, 0.45, 3.8, 19]}, "conductivity_over_relaxation_time_by_axis_1e18_per_ohm_m_s": {"a": {"300 K": [0.083, 0.8, 6.1, 28], "600 K": [0.069, 0.67, 5.5, 26], "900 K": [0.055, 0.54, 4.6, 23]}, "c": {"300 K": [0.044, 0.42, 3.1, 9.0], "600 K": [0.036, 0.35, 2.7, 9.5], "900 K": [0.027, 0.27, 2.2, 9.4]}}, "undoped_seebeck_coefficient_microvolt_per_K": {"900 K": -508}, "undoped_seebeck_coefficient_with_scattering_by_density_of_states_microvolt_per_K": {"900 K": -694}, "undoped_seebeck_coefficient_by_axis_microvolt_per_K": {"a": {"900 K": -553}, "c": {"900 K": -348}}, "undoped_conductivity_over_relaxation_time_1e18_per_ohm_m_s": {"900 K": 0.0029}, "undoped_conductivity_over_relaxation_time_by_axis_1e18_per_ohm_m_s": {"a": {"900 K": 0.0034}, "c": {"900 K": 0.0019}}, "undoped_carriers_of_each_sign_per_cm3": {"900 K": 5.4e+16}, "fermi_level_above_the_conduction_band_bottom_eV": {"300 K": [-0.04, 0.03, 0.17, 0.44], "600 K": [-0.15, -0.03, 0.14, 0.42], "900 K": [-0.3, -0.11, 0.1, 0.39]}, "conductivity_mass_in_electron_masses": {"300 K": [0.4, 0.42, 0.55, 1.3], "600 K": [0.49, 0.5, 0.62, 1.4], "900 K": [0.62, 0.63, 0.75, 1.5]}, "seebeck_mass_in_electron_masses": {"300 K": [0.38, 0.38, 0.44, 1.0], "600 K": [0.42, 0.42, 0.48, 0.92], "900 K": [0.49, 0.49, 0.55, 0.86]}, "highest_power_factor_over_relaxation_time_1e10_W_per_m_K2_s": {"300 K": 2.4, "600 K": 6.5, "900 K": 12}, "doping_at_that_power_factor_per_cm3": {"300 K": 2e+19, "600 K": 8e+19, "900 K": 3e+20}, "seebeck_coefficient_at_that_power_factor_microvolt_per_K": {"300 K": -138, "600 K": -131, "900 K": -125}, "gap_of_these_bands_eV": 1.27}, "ground_state": {"method": "r²SCAN+rVV10", "program": "dft", "energy_above_hull_meV_per_atom": 0, "magnetic_order": "none"}, "notes_on_the_results": {"notes": ["The bands have a gap of 1.27 eV, against a gap of 2.58 eV without spin–orbit coupling.", "Within 0.3 eV of their bottom, the conduction bands have minima at A (one valley). Valleys with a barrier of under 15 meV between them count as one.", "The undoped values hang on the gap, and the coefficient above all on the assumption that electrons and holes have the same relaxation time. At 900 K they hold only for a perfect crystal, since a real one's defects can outnumber so few carriers. At 300 and 600 K the gap is too wide for the sums to give them."]}, "run_times": {"this_property": ["r²SCAN single point, 2 runs (8 atoms): 8 s (36 k-points) and 12 s (150 k-points) on 4 vCPUs (AMD EPYC).", "r²SCAN single point with band energies, 3 runs (8 atoms, 36 k-points): from 8 s (bands at 3 k-points) to 15 s (bands at 38 k-points) on 4 vCPUs (AMD EPYC), summing to 34 s.", "r²SCAN+SOC single point with band energies, 2 runs (8 atoms, 36 k-points): 22 s (bands at 24 k-points) and 30 s (bands at 47 k-points) on 16 vCPUs (Intel Xeon).", "r²SCAN+SOC single point with band energies (8 atoms, 36 k-points, bands at 6 k-points): 28 s on 4 vCPUs (Intel Xeon).", "BoltzTraP2, band interpolation and Boltzmann transport (8 atoms, 12 bands, 53 irreducible k-points): 5 s on 4 vCPUs (AMD EPYC).", "BoltzTraP2, band interpolation and search for valleys (8 atoms, 12 bands, 53 irreducible k-points): 3 s on 4 vCPUs (AMD EPYC).", "Together these used 20 vCPU-minutes."]}}